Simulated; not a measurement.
{"formula": "Tm6UO12", "space_group": "R-3", "property": "doping limits", "method": {"name": "r²SCAN supercells of the charged native defects, at one k-point, corrected for their size, and set against HSE06's band edges", "program": "VASP 6.6.1, with our DFT code for the band edges and the permittivity, and pydefect 0.10.1 for the correction", "known_error": "Where two crystals' limits differed by 0.75 eV or more, the one with the lower value had reached the higher measured carrier density in 26 of 26 p-type pairs, mostly against three oxides, and 36 of 47 n-type ones, and in wide gaps the limits can be too hopeful by 0.7 eV or more."}, "notes": ["The limits are from vacancies of Tm, U and O; the vacancy of a whole UO₆ ion; interstitial Tm, U and O; the antisites O on Tm, O on U, Tm on O, U on O, U on Tm and Tm on U. Net charges are in brackets, with any spin. With its electrons paired, each is taken at its usual charges, or, if it has none, at growing charges of both signs, up to one that is too great for it, and beyond 4 only as far as its ions' full charges lead. Unpaired electrons are tried where one of those states has a level for them. A listed state needn't be the defect's stable one anywhere in the gap, and at a high charge may include carriers that the host traps beside it. No molecular ion was calculated as an interstitial. The supercell has 76 atoms, and its images lie 9.8 Å apart. There, at one mean-value k-point, away from Γ, VASP relaxed 83 defect structures with PBEsol, and then, with r²SCAN, each defect's best at each charge that it held. A relaxation stops, often at its first step in the second functional, once it is predicted to gain under 4 meV more in the first or 8 meV in the second, and that gain is counted. One that runs out of steps may have up to 50 meV left. The size correction (after Kumagai and Oba) uses a static permittivity of 13.9 to 15.1 by axis.", "A limit is the Fermi level at which the first of these native defects costs nothing, and says nothing of whether a dopant dissolves or is shallow.", "The remaining notes are on the crystal's structure and ground state.", "Tm is calculated as trivalent, with its 4f electrons held in the core, so their moment and levels are left out. Its PAW file is pslibrary's, regenerated with an added f projector that was set by agreement with VASP.", "Tm's empty 4f level may really lie below the conduction band, and narrow the gap.", "Where empty 5f levels set the gap, that in r²SCAN can be far narrower than a hybrid functional's, and we haven't tested it against measurement.", "With spin–orbit coupling a gap in r²SCAN is usually too narrow, so it needn't be nearer the real one than the gap without.", "The ground state's values with spin–orbit coupling are our DFT code's without it, plus the changes that VASP finds in r²SCAN, since our DFT code can't add it with our PAW files that hold 4f electrons in the core."], "caution": "Some of these results are doubtful; see the notes after them.", "structure": {"cell": {"a": 9.787, "c": 9.18}, "sites": [["Tm", "18f", 0.0356, 0.2499, 0.6403], ["U", "3a", 0, 0, 0], ["O", "18f", 0.029, 0.2187, 0.3964], ["O", "18f", 0.0331, 0.1976, 0.8851]], "relaxed_in": "r²SCAN", "starting_structure": "a calculated one from the Open Quantum Materials Database"}, "values": {"host_band_gap_eV": 3.72, "p_type_limit_above_valence_band_eV": 1.48, "n_type_limit_below_conduction_band_eV": -0.11, "growth_for_these_limits": "the best for each doping", "are_only_lower_bounds": true}, "ground_state": {"method": "r²SCAN", "program": "our DFT code", "energy_above_hull_meV_per_atom": 0, "magnetic_order_without_4f_moments": "none"}, "notes_on_the_results": {"notes": ["Aligned by the mean electrostatic potential, HSE06's valence-band top lies 0.73 eV below r²SCAN's, and its conduction-band bottom 0.88 eV above r²SCAN's, whose gap is 2.11 eV with the supercell's settings. These values leave out spin–orbit coupling, which narrows the ground state's gap by 0.18 eV. The 4f electrons of Tm are held in the core, so any band edge, level or trapping that they would bring is left out. HSE06 can make a gap this wide too narrow, and both limits too hopeful. In our tests the limits were up to 0.7 eV too hopeful in main-group oxides and nitrides, and the gaps fell shortest in salts, while those of titanates and a tantalate were about right. The chemical potentials are bounded by the crystal's competing phases, calculated in our DFT code with r²SCAN at 0 K, and by O₂ at 1000 K and 1 bar, with free energies from CODATA and the NIST-JANAF tables. Any lower form of its own formula is ignored.", "p-type limit: 1.48 eV, counted from the valence-band top into the gap. With the Fermi level there, U on Tm (3+) costs nothing. This is in the growth that favours p-type doping most, with chemical potentials, counted from the elements at 0 K, of −8.39 eV for Tm, −11.16 eV for U and −1.10 eV for O, in equilibrium with O₂ gas at 1000 K and 1 bar and solid Tm₂O₃ from the Materials Project.", "In that growth, with the Fermi level at the valence-band top, the formation energies, in the order in which the donors would pin it, are −4.43 eV for U on Tm (3+), −2.80 eV for U on Tm (2+, spin 1/2), −1.86 eV for the O vacancy (2+), −4.00 eV for interstitial U (6+), −2.15 eV for interstitial U (5+, spin 1/2), −1.19 eV for interstitial Tm (3+), −1.47 eV for the UO₆ vacancy (6+), 0.38 eV for Tm on O (5+), 1.11 eV for U on O (8+), 1.56 eV for U on O (7+, spin 1/2), 1.99 eV for Tm on O (4+, spin 1/2), 3.38 eV for U on O (6+, spin 1), 4.56 eV for U on O (5+, spin 3/2), 4.57 eV for Tm on O (3+, spin 1), 7.24 eV for U on O (4+, spin 1), 6.73 eV for Tm on O (2+, spin 1/2), 5.62 eV for O on Tm (+, spin 1), 12.89 eV for O on U (2+) and 9.25 eV for O on U (+, spin 3/2). Where a defect costs more at a greater charge, by these energies it never takes that charge with the Fermi level in the gap. U on Tm (3+) has 6 O at 2.03 to 2.26 Å, where Tm had 6 O at 2.17 to 2.30 Å.", "n-type limit: −0.11 eV, counted from the conduction-band bottom into the gap, and so inside the band. Only with the Fermi level there would interstitial O (2−) cost nothing. In a gap this wide, the error in that edge leaves it open whether n-type doping is hindered. This is in the growth that favours n-type doping most, with chemical potentials, counted from the elements at 0 K, of −5.27 eV for Tm, −4.92 eV for U and −3.18 eV for O, in equilibrium with solid Tm₂O₃ from the Materials Project and solid TmUO₄ (structure by analogy). The limit depends on how stable solid TmUO₄ really is, for which only a predicted structure was used.", "In that growth, with the Fermi level at the conduction-band bottom, the formation energies, in the order in which the acceptors would pin it, are 0.22 eV for interstitial O (2−), 0.63 eV for Tm on U (3−), 2.79 eV for the Tm vacancy (3−), 7.39 eV for the U vacancy (6−), 8.53 eV for the U vacancy (5−, spin 1/2), 10.83 eV for O on U (6−), 3.65 eV for Tm on U (2−, spin 1/2), 11.67 eV for O on U (5−, spin 1/2), 4.76 eV for the Tm vacancy (2−, spin 1/2), 7.49 eV for O on Tm (3−), 2.68 eV for interstitial O (−, spin 1/2), 12.08 eV for O on U (4−), 8.34 eV for O on Tm (2−, spin 1/2), 13.15 eV for O on U (3−, spin 1/2), 15.05 eV for O on U (2−), 9.60 eV for O on Tm (−) and 17.18 eV for O on U (−, spin 1/2). Interstitial O (2−) has 3 Tm at 2.22 Å, 1 U at 2.21 Å and 6 O at 2.52 to 2.60 Å.", "O on Tm (3+), O on Tm (2+), O on U (4+) and O on U (3+) are left out, since each doesn't hold that charge here, and takes electrons from the valence band or from distant atoms. The O vacancy (+), Tm on O (+), U on O (2+), Tm on O (−), U on O (2−) and U on O (−) are left out, since each doesn't hold that charge here, and gives electrons to the conduction band or to distant atoms. U on O (3+), O on Tm (5−) and O on U (8−) are left out, since each gave no energy, so a limit may in truth lie deeper in the gap. Whether a defect holds a charge was tested only in PBEsol or r²SCAN, so a state that is left out might be held with the Fermi level between r²SCAN's band edge and HSE06's. The n-type limit lies beyond r²SCAN's own band edge, so such a state could pin the Fermi level sooner. One of the runs for O on Tm (3−) gave no usable energy, so a cheaper form may have been missed. A hole or an electron in a wide orbital that is made of a band's own states is taken to move with that band's edge from r²SCAN to HSE06. The formation energies above include that change, which is 2.92 eV for O on U (2+) and 0.73 eV for Tm on U (2−, spin 1/2).", "A self-trapped electron in the perfect crystal, which isn't counted here, costs nothing with the Fermi level 0.74 eV below the conduction-band bottom, so by this method it pins the Fermi level there first.", "The remaining notes are on the crystal's structure and ground state.", "The ground state's band edges weren't searched for again with spin–orbit coupling, so its gap with that may be too wide."]}, "run_times": {"this_property": ["Our DFT code, r²SCAN single point (19 atoms, 54 k-points): 11 s on 4 vCPUs (AMD EPYC).", "Our DFT code, HSE06 single point with band energies (19 atoms, 54 k-points, bands at 1 k-point): 93 s on 16 vCPUs (AMD EPYC).", "Our DFT code, r²SCAN single point with band energies (19 atoms, 100 k-points, bands at 4 k-points): 16 s on 4 vCPUs (AMD EPYC).", "Our DFT code, r²SCAN DFPT Γ-point phonons, permittivity and Born charges with their ground state (19 atoms, 81 k-points, 200-point k-mesh for the field's response in a reduced basis): 10 min on 16 vCPUs (AMD EPYC).", "pydefect, finite-size charge corrections, 119 runs: 2 to 6 s each on 4 vCPUs, summing to 4.5 min.", "Its runs, timed or not, include those on the perfect crystal, and any on an element, but not those behind its hull of competing phases."]}}